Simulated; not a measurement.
{"what": "The passage of one W atom through monolayer 1H-MoSe₂ with no defect.", "series": ["Metals through monolayer 1H-MoSe₂ with no defect (the metal changes)", "W through openings in monolayer 1H-MoSe₂ (the opening changes)", "W through sheets with no defect (the sheet changes)"], "method": "Plane-wave PAW DFT in our DFT code, with a smooth cutoff about 450 eV, Gaussian smearing of 0.01 eV, a dipole correction and a search for lower electronic states at each minimum and top. Structures, and every value that names no other method, are from r²SCAN+rVV10 on Γ alone, at its own lattice constant. The values of HSE06+rVV10, rev-vdW-DF2, RPBE are single points at those structures, and not their own minima or saddles. HSE06's rVV10 has our DFT code's own fitted damping. RPBE has no dispersion. Each value under energies includes the change that r²SCAN+rVV10 gave on a Γ-centred 3×3 k-mesh. The periodic cell is neutral, with one guest, and the sheet free-standing, with no substrate, metal film or field. Energies are static, with no zero-point or thermal terms, and with collinear spin and no spin–orbit coupling.", "search": "The learned potential PET-MAD-S 1.6 proposed the structures: it dropped the atom on up to ten spots of each face (or of one, where they're alike) and put it at 16 random places in the sheet, all within 2.5 Å of the cell's middle, and relaxed 7 ways through, of which 1 had its minima relaxed in DFT. The minima and tops given here were then relaxed in r²SCAN+rVV10, with every atom free and the cell fixed, the tops by a climbing elastic band. The atom was also dropped on any of the usual sites that those lacked in r²SCAN+rVV10 itself. The path is the lowest over all those hops, which may be joined through copies by symmetry. Hops that looked far lower than the highest weren't climbed. No path was tried on which the atom stays behind in place of one of the sheet's, so a lower route may exist.", "lab_check": "The barriers are unchecked, as we found no measured one for a metal's passage through a known opening. Against related measurements, mostly on supported sheets or bulk crystals, r²SCAN+rVV10 missed two of our marks. Taking a top under the free atom's energy plus 0.3 eV as passable, it gave 4 of 5 reported outcomes (3 of them inferred with DFT's help), but not the only one that was blocked, Au at bilayer silica. For K on graphene it gave a binding 46% (0.46 eV) stronger, and a height just over 7% lower, than those on graphite, against marks of 25% and 7%. It met our marks on 6 bond lengths in graphene's holes (1.2% off on average; 4 are EXAFS fits of N-doped carbon powders) and on adatoms' sites and magnetism (5 of 6 right, but not Co's site).", "known_errors": "The search can miss a lower path or minimum. A second one, with other random starts and twice the effort, moved 5 of 58 random cases' barriers by over 0.1 eV: one down by 0.4 eV (53%), and four up by 8 to 14%. Another learned potential led DFT to a barrier over 0.1 eV lower in 2 of 27 (by 4 to 5%), and to such a deeper minimum in 1 of 28 (by 7% of its binding). Cells about twice as large moved 10 barriers by 0.05 eV on average (1.5% of their mean, but 45% of the smallest), and their binding energies by up to 7%, though the cases that depend most on the k-mesh weren't among them. In 4 cases VASP, on the same structures, differed by up to 0.02 eV in the barrier (at most 8%) and up to 0.13 eV in the binding energy (29% of that one).", "definitions": "A minimum counts if the guest has pulled none of the sheet's atoms from its place, or else only where no other was found. A landing is the lowest such one that an atom dropped from that side relaxed into, which can lie within the sheet, or at which the proposed paths stopped at over 2.2 Å from the middle on that side, if the way from there has the same top. A barrier is the path's top over that landing, so it leaves out the energy to get away again afterwards. The binding energy is the free atom's and the empty sheet's, less that of the deepest minimum that counts, which needn't lie on the path. A height is over the sheet's middle plane, as that lies about the atom. The solid metal is bcc W.", "doubts": ["Some of these results are doubtful; see the notes after them."], "empty_sheet": {"cell": "Mo27Se54", "unstrained_lattice_constant_A": 3.304, "faces_are_alike": true, "widest_straight_channel_radius_to_the_nuclei_A": 1.91, "cell_moment_muB": {"r²SCAN+rVV10": 0.0, "HSE06+rVV10": 0.0, "rev-vdW-DF2": 0.0, "RPBE": 0.0}, "highest_filled_and_lowest_empty_level_from_the_upper_vacuum_eV": {"r²SCAN+rVV10": [-5.58, -4.01], "HSE06+rVV10": [-5.81, -3.87]}}, "free_atom_moment_muB": {"r²SCAN+rVV10": 6.0, "HSE06+rVV10": 6.0, "rev-vdW-DF2": 6.0, "RPBE": 6.0}, "outcome": "A trap lies on the path, out of which the atom has to climb about 3.1 eV in r²SCAN+rVV10, more than the barrier from above. In r²SCAN+rVV10 the cell's moment is 6 μB at the upper landing and 4 at the top, so the barrier assumes that the spin changes freely on the way.", "energies": {"barrier_from_above_eV": {"r²SCAN+rVV10": 0.26, "HSE06+rVV10": 0.21, "rev-vdW-DF2": 0.06, "RPBE": 0.17}, "binding_energy_eV": {"r²SCAN+rVV10": 3.0, "HSE06+rVV10": 3.05, "rev-vdW-DF2": 3.5, "RPBE": 2.36}, "top_over_the_free_atom_eV": {"r²SCAN+rVV10": -1.32, "HSE06+rVV10": -1.36, "rev-vdW-DF2": -1.68, "RPBE": -0.81}, "top_over_the_deepest_minimum_eV": {"r²SCAN+rVV10": 1.67, "HSE06+rVV10": 1.69, "rev-vdW-DF2": 1.82, "RPBE": 1.55}, "deepest_minimum_over_the_solid_metal_eV": {"r²SCAN+rVV10": 5.36}, "top_over_the_solid_metal_eV": {"r²SCAN+rVV10": 7.04}}, "landing_from_above": {"nearest_neighbours_A": {"Se": [2.5, 2.5, 2.5], "Mo": [3.14]}, "guest_hirshfeld_moment_muB": 3.92, "guest_bader_charge_e": 0.54, "largest_move_of_a_sheet_atom_A": 0.16, "cell_moment_muB": {"r²SCAN+rVV10": 6.0, "HSE06+rVV10": 6.0, "rev-vdW-DF2": 6.0, "RPBE": 6.0}, "highest_filled_and_lowest_empty_level_from_the_upper_vacuum_eV": {"r²SCAN+rVV10": [-4.73, -4.1], "HSE06+rVV10": [-4.85, -3.96]}}, "top_of_the_path": {"nearest_neighbours_A": {"Se": [2.37, 2.45, 2.45], "Mo": [2.91]}, "guest_hirshfeld_moment_muB": 2.83, "guest_bader_charge_e": 0.7, "largest_move_of_a_sheet_atom_A": 0.41, "cell_moment_muB": {"r²SCAN+rVV10": 4.0, "HSE06+rVV10": 4.0, "rev-vdW-DF2": 4.0, "RPBE": 4.0}, "highest_filled_and_lowest_empty_level_from_the_upper_vacuum_eV": {"r²SCAN+rVV10": [-4.5, -4.16], "HSE06+rVV10": [-4.64, -3.96]}, "energy_of_bending_the_sheet_alone_eV": 0.78}, "lower_minimum_with_an_atom_of_the_sheet_out_of_its_place": {"under_the_deepest_that_counts_eV": 1.35, "from_the_axis_A": 1.16, "nearest_neighbours_A": {"Se": [2.27, 2.6, 2.6], "Mo": [2.58, 2.58, 3.03]}, "sheet_bonds_opened": ["Mo–Se from 2.53 to 4.46 Å", "Mo–Se from 2.53 to 4.46 Å", "Mo–Se from 2.53 to 3.97 Å"]}, "structures": {"about": "Cartesian positions in Å, from r²SCAN+rVV10, of the guest and of 24 of the sheet's atoms about its way.", "cell": [[14.866, 8.583, 0.0], [-14.866, 8.583, 0.0], [0.0, 0.0, 17.0]], "empty": ["Mo 3.30 1.91 0.00", "Se -3.30 3.81 1.66", "Se -3.30 3.81 -1.66", "Mo 0.00 1.91 0.00", "Se 1.65 0.95 1.66", "Se 1.65 0.95 -1.66", "Mo -1.65 4.77 0.00", "Se 0.00 3.81 1.66", "Se 0.00 3.81 -1.66", "Mo 1.65 4.77 0.00", "Se 3.30 3.81 1.66", "Se 3.30 3.81 -1.66", "Mo 0.00 -3.81 0.00", "Mo -1.65 -0.95 0.00", "Se 0.00 -1.91 1.66", "Se 0.00 -1.91 -1.66", "Mo 1.65 -0.95 0.00", "Se 3.30 -1.91 1.66", "Se 3.30 -1.91 -1.66", "Se -3.30 -1.91 1.66", "Se -3.30 -1.91 -1.66", "Mo -3.30 1.91 0.00", "Se -1.65 0.95 1.66", "Se -1.65 0.95 -1.66"], "landing_from_above": ["W 0.00 1.91 3.23", "Mo 3.33 1.92 0.02", "Se -3.33 3.83 1.68", "Se -3.30 3.81 -1.65", "Mo 0.00 1.91 0.10", "Se 1.76 0.89 1.77", "Se 1.63 0.97 -1.58", "Mo -1.68 4.78 0.02", "Se 0.00 3.94 1.77", "Se 0.00 3.79 -1.58", "Mo 1.68 4.78 0.02", "Se 3.33 3.83 1.68", "Se 3.30 3.81 -1.65", "Mo 0.00 -3.82 -0.01", "Mo -1.65 -0.98 0.02", "Se 0.00 -1.94 1.68", "Se 0.00 -1.90 -1.65", "Mo 1.65 -0.98 0.02", "Se 3.32 -1.94 1.66", "Se 3.29 -1.90 -1.66", "Se -3.32 -1.94 1.66", "Se -3.29 -1.90 -1.66", "Mo -3.33 1.92 0.02", "Se -1.76 0.89 1.77", "Se -1.63 0.97 -1.58"], "top_of_the_path": ["W -0.09 1.85 3.03", "Mo 3.34 1.93 0.01", "Se -3.34 3.84 1.70", "Se -3.30 3.80 -1.63", "Mo 0.02 1.92 0.12", "Se 1.79 0.91 1.77", "Se 1.62 0.97 -1.57", "Mo -1.68 4.78 0.03", "Se 0.03 3.96 1.77", "Se 0.00 3.78 -1.57", "Mo 1.69 4.79 0.01", "Se 3.34 3.84 1.67", "Se 3.30 3.81 -1.66", "Mo 0.00 -3.82 0.00", "Mo -1.65 -0.99 0.05", "Se 0.01 -1.95 1.70", "Se -0.01 -1.90 -1.63", "Mo 1.64 -0.99 0.03", "Se 3.33 -1.94 1.66", "Se 3.28 -1.90 -1.66", "Se -3.34 -1.96 1.66", "Se -3.28 -1.89 -1.65", "Mo -3.33 1.93 0.05", "Se -1.92 0.80 1.93", "Se -1.61 0.98 -1.53"]}, "notes_on_the_results": {"doubts": ["The top is a crossing of two electronic states, and not a smooth saddle. Other functionals would put that crossing elsewhere, so their single points there are probably too low."]}, "run_times": ["relaxation with r²SCAN+rVV10 in our DFT code (3 atoms): 7 s on 8 vCPUs (AMD EPYC).", "starting structures, relaxed by the learned potential PET-MAD-S 1.6 (81 atoms): 41 s on 4 vCPUs (AMD EPYC).", "r²SCAN+rVV10 relaxations in our DFT code, with searches for lower electronic states, 11 runs (81 to 82 atoms): 140 to 1,157 s each on 16 vCPUs (AMD EPYC).", "a search for resting places and paths, by the learned potential PET-MAD-S 1.6 (82 atoms): 2,110 s on 8 vCPUs (AMD EPYC).", "r²SCAN+rVV10 climbing elastic band in our DFT code, with a search for lower electronic states at its top, 3 runs (82 atoms): 2,552 to 3,994 s each on 16 vCPUs (AMD EPYC, Intel Xeon).", "single points in our DFT code, with searches for lower electronic states, by r²SCAN+rVV10, rev-vdW-DF2, RPBE, 5 runs (1 to 82 atoms): 36 to 1,479 s each on 16 vCPUs (AMD EPYC, Intel Xeon).", "HSE06+rVV10 single point in our DFT code, started from r²SCAN+rVV10's, with searches for lower electronic states, 4 runs (1 to 82 atoms): 16 to 89 s each on one H200.", "single points in our DFT code, with searches for lower electronic states, by r²SCAN+rVV10 (81 atoms): 237 s on 16 vCPUs (AMD EPYC).", "HSE06+rVV10 single point in our DFT code, started from r²SCAN+rVV10's, with searches for lower electronic states (81 atoms): 45 s on one H100.", "r²SCAN+rVV10 relaxation of the solid metal in our DFT code (1 atoms): 9 s on 8 vCPUs (AMD EPYC)."]}